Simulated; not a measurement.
{"formula": "Rb3AsO4", "space_group": "Pnma", "property": "phonon spectrum", "method": {"name": "harmonic phonons by finite displacements in r²SCAN", "program": "The DFT code for the forces and phonopy 4.13 for the interpolation, with our own scripts for the force constants and sums", "known_error": "In our tests of r²SCAN on insulators without moments, the highest optical frequency at Γ, without any longitudinal shift, was typically 1.3% from the measured one (91 crystals) and the entropy at 298 K 1.2% (62), with nine in ten within about 6 and 4%, but one soft polar mode was 30% too low."}, "notes": ["The force constants are from frozen waves at 8 distinct wavevectors, on a superlattice that is at least 12 Å across.", "The LO–TO splitting is from Born charges and ε∞ found by perturbation theory with r²SCAN.", "The optical frequencies at Γ are without the shift of the longitudinal modes.", "The sums over the modes are given whether or not the crystal survives to each temperature, and leave out anharmonicity and thermal expansion.", "An instability between the calculated wavevectors could be missed, as could a weak one to a uniform strain.", "The Debye temperature is that of a Debye spectrum with the same mean frequency, and can lie far from the usual one, which rests on the sound waves.", "The dispersion's lines are in the reciprocal axes of the conventional cell, and run from Γ up to the wave that doubles the primitive cell. A point with * is interpolated, which is least sure for the lowest branches, and can make a real mode imaginary. At ζ = 0 the longitudinal modes have their shift for that direction. Only the lowest and the highest modes are listed, and … stands for the rest.", "Wavevectors q are in the reciprocal axes of the conventional cell.", "The remaining notes are on the crystal's structure and ground state.", "The gap in r²SCAN is typically 20 to 30% too narrow, by our tests."], "caution": "The crystal's structure or ground state is in some doubt; see the notes after the results.", "structure": {"cell": {"a": 11.938, "b": 8.595, "c": 6.365}, "sites": [["Rb", "4c", 0.0701, 0.25, 0.138], ["Rb", "8d", 0.1446, 0.007, 0.696], ["As", "4c", 0.3859, 0.25, 0.7805], ["O", "4c", 0.266, 0.25, 0.925], ["O", "4c", 0.4962, 0.25, 0.9506], ["O", "8d", 0.1092, 0.5874, 0.1294]], "relaxed_in": "r²SCAN", "starting_structure": "a calculated one from the Materials Cloud three-dimensional crystals database, as copied in the data set Massive Atomic Diversity"}, "values": {"has_imaginary_modes": false, "highest_frequency_cm-1": 834, "optical_frequencies_at_gamma_cm-1": [39, 45, 50, 50, 52, 53, 63, 63, 65, 66, 67, 67, 67, 68, 73, 75, 76, 78, 85, 86, 87, 87, 88, 90, 90, 90, 90, 90, 91, 92, 95, 97, 98, 100, 100, 101, 110, 116, 117, 122, 124, 124, 128, 129, 129, 130, 131, 133, 134, 134, 134, 140, 141, 142, 146, 149, 155, 308, 310, 314, 315, 317, 321, 323, 332, 376, 380, 381, 383, 383, 384, 390, 390, 392, 400, 404, 412, 776, 776, 784, 784, 789, 791, 794, 795, 796, 797, 797, 799, 803, 808, 815, 819], "highest_longitudinal_frequency_at_gamma_cm-1": 834, "frequencies_at_zone_boundary_cm-1": {"q = (1/2, 0, 0)": [28, 28, 30, 30, 42, 42, 48, 48, 58, 58, 62, 62, 66, 66, 67, 67, 74, 74, 75, 75, 78, 78, 79, 79, 88, 88, 90, 90, 93, 93, 93, 93, 96, 96, 98, 98, 102, 102, 112, 112, 119, 119, 119, 119, 126, 126, 128, 128, 129, 129, 134, 134, 135, 135, 144, 144, 145, 145, 168, 168, 311, 311, 314, 314, 319, 319, 326, 326, 381, 381, 384, 384, 384, 384, 394, 394, 405, 405, 405, 405, 780, 780, 787, 787, 792, 792, 793, 793, 797, 797, 802, 802, 810, 810, 823, 823], "q = (0, 0, 1/2)": [31, 31, 39, 39, 42, 42, 49, 49, 56, 56, 62, 62, 63, 63, 68, 68, 74, 74, 74, 74, 76, 76, 80, 80, 81, 81, 84, 84, 93, 93, 94, 94, 95, 95, 99, 99, 104, 104, 109, 109, 115, 115, 123, 123, 127, 127, 130, 130, 132, 132, 135, 135, 137, 137, 140, 140, 145, 145, 149, 149, 308, 308, 311, 311, 316, 316, 322, 322, 379, 379, 385, 385, 386, 386, 402, 402, 404, 404, 409, 409, 782, 782, 783, 783, 792, 792, 794, 794, 796, 796, 802, 802, 805, 805, 821, 821], "q = (1/2, 0, 1/2)": [32, 32, 39, 39, 49, 49, 50, 50, 54, 54, 56, 56, 62, 62, 62, 62, 74, 74, 75, 75, 78, 78, 87, 87, 88, 88, 88, 88, 89, 89, 91, 91, 96, 96, 98, 98, 100, 100, 107, 107, 117, 117, 123, 123, 126, 126, 130, 130, 135, 135, 135, 135, 136, 136, 140, 140, 144, 144, 149, 149, 310, 310, 313, 313, 316, 316, 317, 317, 381, 381, 385, 385, 387, 387, 401, 401, 404, 404, 408, 408, 782, 782, 783, 783, 792, 792, 796, 796, 796, 796, 802, 802, 805, 805, 821, 821], "q = (0, 1/2, 0)": [38, 38, 40, 40, 45, 45, 57, 57, 60, 60, 61, 61, 63, 63, 66, 66, 71, 71, 76, 76, 81, 81, 83, 83, 86, 86, 91, 91, 92, 92, 92, 92, 93, 93, 98, 98, 105, 105, 111, 111, 117, 117, 122, 122, 127, 127, 128, 128, 132, 132, 136, 136, 137, 137, 141, 141, 147, 147, 159, 159, 311, 311, 311, 311, 321, 321, 331, 331, 378, 378, 382, 382, 386, 386, 386, 386, 403, 403, 413, 413, 776, 776, 784, 784, 788, 788, 792, 792, 796, 796, 796, 796, 824, 824, 827, 827], "q = (1/2, 1/2, 0)": [40, 40, 40, 40, 46, 46, 46, 46, 60, 60, 60, 60, 69, 69, 69, 69, 78, 78, 78, 78, 82, 82, 82, 82, 88, 88, 88, 88, 89, 89, 89, 89, 99, 99, 99, 99, 103, 103, 103, 103, 119, 119, 119, 119, 128, 128, 128, 128, 131, 131, 131, 131, 142, 142, 142, 142, 154, 154, 154, 154, 313, 313, 313, 313, 324, 324, 324, 324, 380, 380, 380, 380, 388, 388, 388, 388, 406, 406, 406, 406, 780, 780, 780, 780, 790, 790, 790, 790, 796, 796, 796, 796, 825, 825, 825, 825], "q = (0, 1/2, 1/2)": [41, 41, 43, 43, 48, 48, 56, 56, 58, 58, 59, 59, 61, 61, 67, 67, 68, 68, 68, 68, 75, 75, 80, 80, 88, 88, 88, 88, 94, 94, 94, 94, 101, 101, 104, 104, 107, 107, 110, 110, 115, 115, 121, 121, 124, 124, 130, 130, 130, 130, 134, 134, 139, 139, 141, 141, 146, 146, 146, 146, 307, 307, 312, 312, 314, 314, 322, 322, 379, 379, 382, 382, 392, 392, 396, 396, 400, 400, 413, 413, 780, 780, 784, 784, 789, 789, 794, 794, 797, 797, 798, 798, 809, 809, 826, 826], "q = (1/2, 1/2, 1/2)": [47, 47, 47, 47, 52, 52, 52, 52, 54, 54, 54, 54, 61, 61, 61, 61, 71, 71, 71, 71, 78, 78, 78, 78, 89, 89, 89, 89, 92, 92, 92, 92, 103, 103, 103, 103, 112, 112, 112, 112, 120, 120, 120, 120, 125, 125, 125, 125, 133, 133, 133, 133, 138, 138, 138, 138, 147, 147, 147, 147, 310, 310, 310, 310, 317, 317, 317, 317, 382, 382, 382, 382, 393, 393, 393, 393, 407, 407, 407, 407, 782, 782, 782, 782, 790, 790, 790, 790, 797, 797, 797, 797, 819, 819, 819, 819]}, "dispersion_cm-1": {"(ζ, 0, 0)": {"ζ = 0": [0, 0, 0, 39, 45, 50, 50, 52, 53, 63, 63, 65, 66, 67, 67, 67, 68, 73, "…", 803, 808, 815, 819, 825], "ζ = 1/4*": [14, 15, 25, 38, 41, 44, 46, 53, 58, 62, 63, 64, 64, 66, 67, 70, "…", 806, 806, 814, 820, 824], "ζ = 1/2": [28, 28, 30, 30, 42, 42, 48, 48, 58, 58, 62, 62, 66, 66, 67, 67, 74, 74, 75, 75, 78, 78, 79, 79, 88, 88, 90, 90, 93, 93, "…", 793, 793, 797, 797, 802, 802, 810, 810, 823, 823]}, "(0, ζ, 0)": {"ζ = 0": [0, 0, 0, 39, 45, 50, 50, 52, 53, 63, 63, 65, 66, 67, 67, 67, 68, 73, "…", 803, 808, 815, 819, 834], "ζ = 1/4*": [21, 21, 34, 42, 48, 50, 50, 51, 53, 61, 62, 62, 65, 65, 67, "…", 797, 818, 820, 823, 832], "ζ = 1/2": [38, 38, 40, 40, 45, 45, 57, 57, 60, 60, 61, 61, 63, 63, 66, 66, 71, 71, 76, 76, 81, 81, 83, 83, 86, 86, 91, 91, 92, 92, "…", 792, 792, 795, 795, 796, 796, 824, 824, 827, 827]}, "(0, 0, ζ)": {"ζ = 0": [0, 0, 0, 39, 45, 50, 50, 52, 53, 63, 63, 65, 66, 67, 67, 67, 68, 73, "…", 803, 806, 815, 819, 830], "ζ = 1/4*": [25, 28, 36, 39, 45, 46, 46, 51, 54, 57, 57, 60, 60, 65, 68, 69, "…", 803, 805, 811, 820, 826], "ζ = 1/2": [31, 31, 39, 39, 42, 42, 49, 49, 56, 56, 62, 62, 63, 63, 68, 68, 74, 74, 74, 74, 76, 76, 80, 80, 81, 81, 84, 84, 93, 93, "…", 794, 794, 796, 796, 802, 802, 805, 805, 821, 821]}}, "density_of_states": {"bin_width_cm-1": 50, "percent_of_modes": [7, 30, 24, 2, 0, 0, 8, 8, 4, 0, 0, 0, 0, 0, 0, 12, 5]}, "mean_frequency_cm-1": 267, "mean_frequency_by_element_cm-1": {"Rb": 84, "As": 318, "O": 392}, "debye_temperature_of_the_mean_frequency_K": 513, "widest_gap_cm-1": 360, "branch_groups": [{"branches": 60, "range_cm-1": [0, 175], "kinetic_energy_percent": {"Rb": 60, "O": 29, "As": 11}}, {"branches": 8, "range_cm-1": [307, 332], "kinetic_energy_percent": {"O": 99}}, {"branches": 12, "range_cm-1": [376, 416], "kinetic_energy_percent": {"O": 77, "As": 22}}, {"branches": 16, "range_cm-1": [776, 834], "kinetic_energy_percent": {"O": 84, "As": 16}}], "zero_point_energy_meV_per_atom": 49.7, "vibrational_free_energy_meV_per_atom": {"50 K": 49, "100 K": 44, "200 K": 24, "298 K": -6, "600 K": -134, "1000 K": -361}, "vibrational_entropy_J_per_K_mol_atoms": {"50 K": 5.4, "100 K": 13.5, "200 K": 24.7, "298 K": 32.6, "600 K": 48.1, "1000 K": 60.4}, "isochoric_heat_capacity_J_per_K_mol_atoms": {"50 K": 8.9, "100 K": 14.1, "200 K": 18.4, "298 K": 20.7, "600 K": 23.5, "1000 K": 24.4}, "isochoric_specific_heat_at_298_K_J_per_g_K": 0.419, "mean_on_site_force_constant_N_per_m": {"Rb": 41, "As": 782, "O": 216}, "rms_displacement_along_one_axis_at_298_K_Å": {"Rb": 0.141, "As": 0.102, "O": 0.156}, "rms_displacement_along_one_axis_at_0_K_Å": {"Rb": 0.052, "As": 0.04, "O": 0.073}, "rms_displacement_by_axis_at_298_K_Å": {"Rb": {"a": 0.142, "b": 0.138, "c": 0.142}, "As": {"a": 0.104, "b": 0.099, "c": 0.102}, "O": {"a": 0.151, "b": 0.154, "c": 0.162}}}, "ground_state": {"method": "r²SCAN", "program": "dft", "energy_above_hull_meV_per_atom": 0, "magnetic_order": "none"}, "notes_on_the_results": {"notes": ["The zone's boundary is listed only where a wave doubles the cell. The softest mode there has 66% of its kinetic energy on Rb, 18% on As and 16% on O, and moves the atoms mostly along c.", "The remaining notes are on the crystal's structure and ground state.", "Only estimates put some other structures of this formula higher, so one may still be lower. They rest partly on a stored DFT result in the DFT code's r²SCAN+rVV10, shifted by a fit to the scale of the DFT code's r²SCAN, and partly on a structure that a learned potential relaxed, and DFT didn't."]}, "run_times": {"this_property": ["r²SCAN single point (32 atoms, 32 k-points): 45 s on 4 vCPUs (AMD EPYC).", "r²SCAN single point, 118 runs: from 15 s (32 atoms, 32 k-points) to 45 s (64 atoms, 16 k-points) on 16 vCPUs (AMD EPYC), summing to 60 min.", "r²SCAN DFPT permittivity and Born charges with their ground state (32 atoms, 18 k-points, further k-points of its own for the field's response): 29 s on 16 vCPUs (AMD EPYC).", "phonopy, phonon spectrum and thermal properties from given force constants (32 atoms): 5 s on 4 vCPUs (AMD EPYC).", "phonopy, phonon density of states from given force constants (32 atoms): 2 s on 4 vCPUs (AMD EPYC).", "phonopy, phonon dispersion from given force constants (32 atoms): 2 s on 4 vCPUs (AMD EPYC).", "Together these used 16 vCPU-hours."]}}